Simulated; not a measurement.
{"fragment": "O", "formula": "O", "covered_by": "Cl*, 4 in the cell, or 4.0 a nm²", "face": "Rh(111)", "about": "Part of a network of reactions for the thermal atomic layer deposition of Rh on itself. The slab was cut from the crystal at rev-vdW-DF2's lattice (a = 3.811 Å), and is 6.6 Å thick, with its lowest 50% of atoms held. In rev-vdW-DF2's tests of this slab with Cl, CO and an adatom, a finer k-mesh than the energies' moved an energy of adsorption by up to 0.01 eV (0.6%), a wider cell (where the site was the same) by 0.04 eV (2.1%), and more held layers by 0.06 eV (3.0%), where the percentages are of those energies' mean size. The clean slab has no moment in rev-vdW-DF2, but r²SCAN+rVV10 has a magnetic state that is 3 meV an atom lower, which isn't used.", "method": "Plane-wave PAW DFT in our DFT code. rev-vdW-DF2 made the structures and vibrations, from starts that learned potentials proposed, and r²SCAN+rVV10, optB88-vdW and RPBE are single points on those structures. optB88-vdW is close kin to rev-vdW-DF2, so their agreement shows little. RPBE has no dispersion, so it binds large fragments too weakly, to the slab and to each other. A star marks what is adsorbed. Energies are electronic, with no zero-point energy unless they say so. PET-MAD ran with D3 dispersion. The slab is Rh64, with its lowest 32 atoms held, in a cell of 1.01 nm² by 22.5 Å, with a dipole correction. Its k-mesh is 2×2 shifted for structures and 3×3 shifted for energies, which are extrapolated from a Gaussian smearing of 0.2 eV. Each energy had a search for lower electronic states. rev-vdW-DF2's also tested for a magnet, and the other methods have spin only where it found one. In a bond or a structure the slab's atoms are marked (s) and the layer's (l), and z is from the slab's highest atom under the layer alone. Atoms count as bonded within 1.22 times the sum of their covalent radii plus 0.1 Å, and hollows of different stacking aren't told apart. Wavenumbers are with the slab held still, so by the reduced mass the stretch of a bond to one of its atoms is too low, by up to about half where that atom is much the lighter. The layer is held still too, so the stretch of a heavy atom's bond to one of its light atoms can be several times too low. The layer's copies are spectators, and whatever the equation names is added to them. Every structure has that same count, which stay whole on the slab but are arranged anew, and its energy is taken against the layer alone, as its own search arranged it, which needn't be the lowest way. What is added can squeeze the spectators into the rest of a small cell, which can cost more than on a wide face at this coverage. Only a metal atom that is added, bare or in a complex, may bond to spectators, and not if one of its ligands is their like. Any other bond to one counts as another species, and so as another step. Whether such a layer would form, or last at a process's temperature, isn't tested here.", "the_layer_alone_in_rev-vdW-DF2": {"copies_by_their_bonds": {"Cl to 3 Rh": 4}}, "known_errors": ["Against 9 binding energies of H, O and small molecules on Ru, Rh and Ir, derived from measurements, the mean absolute error was 0.33 eV (29% of the mean size) in rev-vdW-DF2, 0.49 (43%) in r²SCAN+rVV10, 0.33 (29%) in optB88-vdW and 0.29 (25%) in RPBE. In rev-vdW-DF2, all of them were too strong. RPBE's error is mostly that of NH₃ and two alkanes, which it binds too weakly or not at all. In rev-vdW-DF2, 7 differences between them of over 0.2 eV (0.61 on average) were 25% off, and 100% had the right sign. So rev-vdW-DF2 missed our pass mark (0.2 eV and 25%, with differences under 50% off and 85% right in sign). Trends between faces are barely tested. No measured case had a halogen, a precursor or a large ligand, or was on Mo or a compound.", "That check is of clean faces. Among spectators only two values were checked, water's binding among O on Ru and CO's barrier to burning among O on Rh (with 0.44 of a layer, against the measured 0.5), and the mean absolute error was 0.18 eV (20% of the mean size) in rev-vdW-DF2, 0.33 (37%) in r²SCAN+rVV10, 0.18 (21%) in optB88-vdW and 0.27 (30%) in RPBE. These are too few for a pass.", "A lower arrangement may exist. A fragment that is no step's reactant has seldom had such a start.", "Of 161 random states and tops on covered faces, a search twice as long from another seed found one lower by over 0.1 eV for 29 (18%), by 1.12 eV at most, and only a higher one for 25. It found one for 1 of the 2 that had none.", "In 14 random cases with no spin in the narrower cells, VASP's r²SCAN+rVV10 gave the saddles' heights over their two ends within 0.008 eV of this program's on average (1.0% of their mean size), and 0.04 eV at worst."], "search": "The learned potential PET-MAD relaxed 56 starts, and then 32 changes to the lowest. Another learned potential relaxed the lowest again. DFT relaxed 5 of the proposed structures.", "reaction": "H2O(g) → O* + H2(g)", "its_energy_eV": {"covered": {"rev-vdW-DF2": 0.55, "r²SCAN+rVV10": 0.56, "optB88-vdW": 0.49, "RPBE": 0.98, "range": "0.49 eV, 76% of their mean size (0.07 eV without RPBE)", "signs": "agree"}, "clean": {"rev-vdW-DF2": 0.21, "r²SCAN+rVV10": 0.17, "optB88-vdW": 0.16, "RPBE": 0.61}}, "rise_from_the_clean_face_eV": {"rev-vdW-DF2": 0.34, "r²SCAN+rVV10": 0.39, "optB88-vdW": 0.33, "RPBE": 0.37, "range": "0.06 eV, 17% of their mean size (0.06 eV without RPBE)", "signs": "agree"}, "in_rev-vdW-DF2": {"bonded": "O to 3 Rh", "bonded_on_the_clean_face": "O to 3 Rh", "bonds_to_the_slab_Å": {"O1–Rh(s)": [1.99, 1.99, 2.0]}, "bader_charge_e": -0.73, "work_function_eV": {"the_layer_alone": 5.21, "with_it": 5.46}, "wavenumbers_cm-1": "343 351 499", "to_the_nearest_spectators_Å": ["O1–Cl(l) 3.43", "O1–Cl(l) 4.15", "O1–Cl(l) 4.66"], "structure_Å": "O1 0.00 0.00 1.28; Rh(s) 0.03 -1.54 0.02; Rh(s) -1.36 0.77 0.03; Rh(s) 1.33 0.79 0.03; Cl(l) -1.36 3.07 1.99; Cl(l) -2.69 -3.10 1.89; Cl(l) 4.04 -2.26 1.85"}, "run_times": ["a search for a fragment's layers with the learned potential PET-MAD (80 atoms): 1,320 s on 16 vCPUs (AMD EPYC).", "anneals by molecular dynamics, and relaxations with a learned potential, and not DFT (68 atoms): 90 s on one shared H100.", "relaxations with a learned potential, and not DFT, 2 runs (68 to 69 atoms): 1 s each on one shared H100.", "rev-vdW-DF2 relaxation of a slab in our DFT code, 9 runs (68 to 69 atoms): 31 to 57 s each on 16 vCPUs (AMD EPYC).", "rev-vdW-DF2 single point on a slab in our DFT code, with a search for lower electronic states, 3 runs (68 to 69 atoms): 21 to 275 s each on 16 vCPUs (AMD EPYC).", "a search for a fragment's poses with the learned potential PET-MAD (65 atoms): 32 s on 16 vCPUs (AMD EPYC).", "a search for a fragment's poses among spectators with the learned potential PET-MAD (69 atoms): 78 s on 16 vCPUs (AMD EPYC).", "r²SCAN+rVV10 single point on a slab in our DFT code, with a search for lower electronic states, 2 runs (68 to 69 atoms): 103 to 132 s each on 16 vCPUs (AMD EPYC).", "optB88-vdW single point on a slab in our DFT code, with a search for lower electronic states, 2 runs (68 to 69 atoms): 36 s each on 16 vCPUs (AMD EPYC).", "RPBE single point on a slab in our DFT code, with a search for lower electronic states, 2 runs (68 to 69 atoms): 30 to 39 s each on 16 vCPUs (AMD EPYC).", "rev-vdW-DF2 force constants of an adsorbate by finite differences in our DFT code (69 atoms): 67 s on 16 vCPUs (AMD EPYC)."]}